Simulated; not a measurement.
{"formula": "Mo3Al", "space_group": "Pm-3n", "property": "relaxed structure and ground state", "method": {"name": "PBE", "program": "VASP 6.6.1", "in_general": "The crystal is relaxed with density functional theory in VASP, a plane-wave PAW code, using PBE, a GGA functional, with spin. DFT starts from a learned potential's guess (PET-MAD or PET-OMat) where that lies near the starting structure, and from the starting structure too where the guess goes far. A few collinear magnetic orders are tried wherever a moment survives, and the relaxation keeps the starting symmetry unless such an order lowers it. All this is at 0 K, for perfectly ordered crystals, without zero-point energy, spin–orbit coupling, a Hubbard U or long-range dispersion forces. VASP gives the energies, forces and stresses, and our own optimiser moves the atoms and the cell, with the stress corrected for the finite cutoff."}, "values": {"volume_Å3_per_atom": 15.33, "density_g_per_cm3": 8.52, "formation_energy_eV_per_atom": -0.237, "band_gap_eV": 0.0, "magnetic_order": "none"}, "structure": {"cell": {"a": 4.969}, "sites": [["Mo", "6c", 0.25, 0, 0.5], ["Al", "2a", 0, 0, 0]], "relaxed_in": "PBE", "starting_structure": "a calculated one from the Materials Project", "before_relaxation": {"space_group": "Pm-3n", "cell": {"a": 4.951}, "sites": [["Mo", "6c", 0.25, 0, 0.5], ["Al", "2a", 0, 0, 0]]}}, "notes_on_the_results": {"notes": ["Relaxed Mo₃Al: space group Pm-3n, 8 atoms in the primitive cell, 15.33 Å³ per atom, 8.52 g/cm³", "Neighbours: Mo has 10 Mo (2 at 2.48 and 8 at 3.04 Å) and 4 Al at 2.78 Å. Al has 12 Mo at 2.78 Å [icosahedron].", "Formation energy: −0.237 eV per atom, from bcc Mo (space group Im-3m) and fcc Al (space group Fm-3m).", "Magnetism: no moments. No lower state came from starting with parallel spins.", "Band gap (PBE): none, so it is a metal. The density of states at the Fermi level, averaged over about 0.1 eV, is 0.45 per eV per atom."]}, "run_times": {"this_calculation": ["VASP, PBE single point, 4 runs (8 atoms): from 21 s (256 k-points, light settings) to 43 s (54 k-points, spin-polarised, light settings) on 16 vCPUs (AMD EPYC), summing to 2.1 min.", "The learned potential PET-OMat, finite-difference Hessian to precondition DFT's relaxation (8 atoms): 8 s on 4 vCPUs (Intel Xeon).", "VASP, PBE relaxation (8 atoms, 256 k-points, 2 steps): 40 s on 16 vCPUs (AMD EPYC).", "VASP, PBE single point with band energies (8 atoms, 500 k-points, bands at 44 k-points): 33 s on 16 vCPUs (Intel Xeon).", "Together these used 54 vCPU-minutes."]}}